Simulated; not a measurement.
{"formula": "BaCuO2", "space_group": "Cmcm", "property": "magnetic ground state among collinear orders", "method": {"name": "r²SCAN", "program": "dft", "known_error": "On insulators without a U in our tests, it told rightly whether a magnet has a net moment or is an antiferromagnet in 124 of 135, missed measured ordered moments by 0.4 μB on average, and gave an order to 9 of 22 that really have none."}, "notes": ["The moments are spins alone, and a site's is that within a sphere whose radius is about 0.4 of its atom's shortest bond."], "caution": "Some of these results are doubtful; see the notes after them.", "structure": {"cell": {"a": 5.884, "b": 9.267, "c": 4.752}, "sites": [["Ba", "4c", 0, 0.3487, 0.25], ["Cu", "4a", 0, 0, 0], ["O", "8g", 0.2247, 0.0891, 0.25]], "relaxed_in": "r²SCAN", "starting_structure": "a calculated one from the Alexandria database"}, "values": {"magnetic_order": "antiferromagnetic", "kind_of_order_is_decided_in_this_method": true, "net_moment_μB_per_formula_unit": 0.0, "site_moments_μB": {"Cu": [0.57, -0.57], "O": [0.21, -0.21]}, "list_of_orders": [{"order": "the ground state's order (spins opposed in none of the Cu–Cu pairs at 2.38 Å and half at 5.49 Å)", "energy_meV_per_magnetic_atom": -5.7}, {"order": "spins opposed in none of the Cu–Cu pairs at 2.38 Å and all at 5.49 Å", "energy_meV_per_magnetic_atom": -0.6}, {"order": "parallel spins", "energy_meV_per_magnetic_atom": 0}, {"order": "spins opposed in half of the Cu–Cu pairs at 2.38 Å and half at 5.49 Å", "energy_meV_per_magnetic_atom": 4.4}, {"order": "spins opposed in all of the Cu–Cu pairs at 2.38 Å and all at 5.49 Å", "energy_meV_per_magnetic_atom": 14.0}]}, "ground_state": {"method": "r²SCAN", "program": "dft", "energy_above_hull_meV_per_atom": 21}, "notes_on_the_results": {"notes": ["By their coarse meshes of k-points, the list's energies can be several meV off.", "The crystal lies 21 meV per atom above another structure of this formula, one from the Materials Project in space group Cmcm too but with its atoms arranged differently.", "Spins are parallel out to 4.75 Å, and opposed in half of the Cu–Cu pairs at 5.49 Å and in all at 5.88 Å. The spins form alternating (110) layers, 5.0 Å apart.", "This is the lowest state found from ten collinear starts. The list's distances and energies, per Cu, are from rougher runs with fewer k-points, on the structure relaxed from parallel spins. With the full k-points, and relaxed only where that promised a gain, this state lies 5.7 meV per Cu below parallel spins. The list leaves out further states, from +6.9 up.", "Without a U, the gap in r²SCAN of a compound with moments on an open d shell can be several times too narrow."]}}